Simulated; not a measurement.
{"subject": "Diffusion of one Cr adatom on Pt(111)", "series": ["Adatoms on Pt(111), in which the adatom changes", "Cr adatoms on metals' close-packed faces, in which the substrate's metal changes"], "substrate": "The cell has Pt₆₄ and one adatom, in 11.10 × 11.10 Å at 60°, and is 22.3 Å high. It was cut from the fcc crystal (a = 3.926 Å in r²SCAN+rVV10), with close-packed rows along x, and its lowest 32 atoms are held. The clean slab was relaxed in each semilocal method, also from one random shake, which found nothing lower by over 0.02 eV. No other reconstruction was tried, whatever the real face does.", "method": {"r²SCAN+rVV10": "Plane-wave PAW in the DFT code, with a cutoff of 570 eV (the middle of a smooth one), 3 × 3 k-points centred on Γ, Gaussian smearing of 0.15 eV extrapolated to zero, and a dipole correction. Spin is collinear, with a free moment. Each site and saddle is converged to 0.03 eV/Å on DFT's own forces, and each saddle's DFT curvature along its path is negative or nearly zero, unless a doubt says otherwise. Forces had an SCF tolerance of 1e-6 eV an atom, which is looser than the default. Each energy had the default, and the program's search for lower electronic states.", "PBEsol": "Converged in the same way at its own lattice constant (-0.2%), with a cutoff of 420 eV. Its points began at r²SCAN+rVV10's, and it had no search of its own for other sites or paths.", "RPBE": "Converged in the same way at its own lattice constant (+1.7%), with a cutoff of 420 eV. Its points began at r²SCAN+rVV10's, and it had no search of its own for other sites or paths.", "search": "The learned potential PET-OMat-S v1.0.0, corrected to this case's 12 r²SCAN+rVV10 points, proposed the structures. From 6 unlike places it found 2 sites and traced 2 paths between sites, and 4 exchanges with one surface atom, of which DFT followed the lowest if it came within about 0.6 eV of the hops. Every energy here is DFT's, but which sites a saddle joins, and the stability of each point in other directions, rest on that corrected potential. An exchange that DFT didn't follow can still end far below the adatom's lowest site.", "left_out": "The energies have no zero-point or thermal part, and no spin–orbit coupling. The cell is neutral, and the surface has no defects but those named."}, "known_errors": ["Against 87 measured barriers on flat faces, mostly of metals, r²SCAN+rVV10's median error is 26% (0.08 eV), more often too high than too low, which misses our mark of 20%. Between cases that share an adatom or a substrate and differ by over 0.1 eV, it has the right order in 169 of 186 pairs, with a mean error of 47% of the mean difference. The measurements have errors too, and those of different laboratories sometimes differ severalfold. On the 67 that all three have, the median errors are 25% in r²SCAN+rVV10, 26% in PBEsol and 19% in RPBE.", "Against 26 measured adsorption energies of metal atoms, nearly all on metals, r²SCAN+rVV10's median error is 26% (0.53 eV; always guessing the measured median gives 15%), and it binds too strongly in 21. That misses our mark of 10%.", "A harder search from other starts, begun on another potential, was made for 24 random cases of this sort. It changed none of 31 barriers by over 0.03 eV, and 2 more had a value in only one of the searches. Rearranged structures are only met by chance, and it met one over 0.1 eV below the usual search's lowest in 1 of those cases. In one its lowest site was 1.6 eV (20%) higher.", "In 15 random cases on flat metals, two more layers with a finer k-mesh and more vacuum changed barriers by a mean of 0.01 eV (2% of their mean size) and at most 0.03 eV, and adsorption energies by a mean of 0.04 eV (1% or less of their mean size) and at most 0.14 eV. In 1 case the larger cell gave no barrier. In one more the two cells' lowest sites were unlike structures, 2.8 eV apart.", "In 11 random cases on flat metals, a wider cell changed barriers by a mean of 0.01 eV (3% of their mean size) and at most 0.07 eV, and adsorption energies by a mean of 0.04 eV (1% of their mean size) and at most 0.11 eV. In one more the two cells' lowest sites were unlike structures, 1.1 eV apart."], "meanings": "An adsorption energy is from the clean slab and the free atom, and is negative where the atom binds. A barrier for hopping is the highest saddle on the lowest route that was found from the adatom's lowest site to a copy of it, less that site's energy. A structure counts as rearranged, and not as a site, if an atom of the slab has left its place, or if the adatom lies over 2 Å below where it would touch the slab from above (by covalent radii).", "doubts": ["Some of these results are doubtful; see the notes after them."], "energies_eV": {"barrier for hopping, in the easiest direction": {"r²SCAN+rVV10": 0.148, "PBEsol": 0.147, "RPBE": 0.133}, "adsorption energy": {"r²SCAN+rVV10": -3.664, "PBEsol": -3.829, "RPBE": -3.107}}, "agreement_between_methods": ["The barrier for hopping spans 0.015 eV among these 3 methods, or 11% of their mean size.", "The adsorption energy spans 0.722 eV among these 3 methods, or 20% of their mean size.", "They agree on the sign of each energy that more than one of them gives."], "rates_per_second": {"about": "At 25, 100, 250 and 400 °C, for crossing one copy of that saddle from the site that its barrier counts from, by transition-state theory with no tunnelling or recrossing. Every method takes r²SCAN+rVV10's prefactors, which treat the adatom alone, on a held slab, as a quantum harmonic oscillator. The prefactors haven't been checked against measurements, and an error of 0.1 eV in a barrier changes a rate 49-fold at 25 °C and 5.6-fold at 400 °C.", "hopping, in the easiest direction": {"prefactor": "2.6e12, 2.6e12, 2.6e12, 2.6e12 (from vibrations of 3.4, 3.4 and 6.1 THz at the site, and 4.6 and 6.1 THz across the saddle)", "note": "The barrier is under 3 kT from 250 °C in RPBE, and from 400 °C in r²SCAN+rVV10 and PBEsol. The motion is then no longer by separate hops, and the rate is only a scale.", "r²SCAN+rVV10": "8.2e9, 2.6e10, 9.7e10, 2.0e11", "PBEsol": "8.5e9, 2.7e10, 1.0e11, 2.1e11", "RPBE": "1.5e10, 4.2e10, 1.4e11, 2.6e11", "fastest_over_slowest": "1.8, 1.6, 1.4, 1.3"}}, "routes_in_r²SCAN+rVV10": {"barrier for hopping, in the easiest direction": "Routes of this height span the whole plane. On the corrected potential one of them has 2 moves, of 1.6 and 1.6 Å, and advances by (1.4, 2.4) Å."}, "sites_and_saddles_in_r²SCAN+rVV10": {"lowest site": {"place": "an fcc hollow (above no atom of the second layer)", "nearest_neighbours_A": "3 Pt at 2.51", "height_over_the_clean_slab's_outermost_atom_A": 1.93, "most_displaced_atom_of_the_slab": "Pt, by 0.08 Å", "adatom's_Bader_charge_e": 0.94, "adatom's_Hirshfeld_moment_muB": 3.94, "cell's_moment_muB": 0.24, "change_in_the_work_function_eV": -1.04, "atoms_around_the_adatom_A": "Cr 0.00 0.00 0.00; Pt 0.00 1.66 -1.88; Pt -1.44 -0.83 -1.88; Pt 1.44 -0.83 -1.88; Pt -2.78 1.60 -1.92; Pt 2.78 1.60 -1.92; Pt 0.00 -3.21 -1.92"}, "saddle of the hop": {"energy_over_the_lowest_site_eV": 0.148, "place": "a bridge", "nearest_neighbours_A": "2 Pt at 2.44", "height_over_the_clean_slab's_outermost_atom_A": 1.92, "most_displaced_atom_of_the_slab": "Pt, by 0.12 Å", "adatom's_Bader_charge_e": 0.93, "adatom's_Hirshfeld_moment_muB": -4.02, "cell's_moment_muB": 0.6, "change_in_the_work_function_eV": -1.0, "adatom's_rough_share_of_the_motion_along_the_path": 0.94, "atoms_around_the_adatom_A": "Cr 0.00 0.00 0.00; Pt -1.50 0.03 -1.93; Pt 1.50 0.03 -1.93; Pt 0.00 -2.34 -1.83; Pt 0.00 2.39 -1.83; Pt 2.79 -2.40 -1.92; Pt -2.79 -2.40 -1.92; Pt 2.79 2.44 -1.91; Pt -2.79 2.44 -1.91"}, "other site 1": {"energy_over_the_lowest_site_eV": 0.039, "place": "an hcp hollow (above an atom of the second layer)", "nearest_neighbours_A": "3 Pt at 2.51", "height_over_the_clean_slab's_outermost_atom_A": 1.91, "most_displaced_atom_of_the_slab": "Pt, by 0.07 Å", "adatom's_Bader_charge_e": 0.95, "adatom's_Hirshfeld_moment_muB": -3.93, "cell's_moment_muB": 1.02, "change_in_the_work_function_eV": -1.03, "atoms_around_the_adatom_A": "Cr 0.00 0.00 0.00; Pt -1.44 0.83 -1.88; Pt 1.44 0.83 -1.88; Pt 0.00 -1.66 -1.88; Pt -2.78 -1.61 -1.90; Pt 0.00 3.21 -1.90; Pt 2.78 -1.61 -1.90; Pt 0.00 0.00 -4.17"}}, "clean_surface": {"work_function_eV": {"r²SCAN+rVV10": 5.83, "PBEsol": 5.81, "RPBE": 5.55}, "top_layer's_d_band_centre_from_the_Fermi_level_eV": {"r²SCAN+rVV10": {"Pt": -2.36}}}, "free_atom": {"moment_muB": {"r²SCAN+rVV10": 6.0, "PBEsol": 6.0, "RPBE": 6.0}}, "notes_on_the_results": {"doubts": ["For the clean slab, the program warned in r²SCAN+rVV10 that it couldn't rule out a lower magnetic state."]}, "run_times": ["r²SCAN+rVV10 relaxation of a bulk metal in the DFT code (1 atoms): 10 s on 8 vCPUs (AMD EPYC).", "r²SCAN+rVV10 relaxation of a clean slab (64 atoms): 1,161 s on 16 vCPUs (AMD EPYC).", "search for sites and paths on the learned potential PET-OMat-S v1.0.0 (65 atoms): 97 s on 8 vCPUs (AMD EPYC).", "r²SCAN+rVV10 single points that steer the search in the DFT code, 3 runs (65 atoms): 15 to 24 s each on one H100.", "search for sites and paths on the learned potential PET-OMat-S v1.0.0, corrected to the DFT points so far, 2 runs (65 atoms): 90 to 118 s each on 8 vCPUs (Intel Xeon).", "r²SCAN+rVV10 points that settle a minimum, and its search for lower states, in the DFT code, 2 runs (65 atoms): 44 to 54 s each on one H100.", "r²SCAN+rVV10 points that settle a saddle, and its search for lower states, in the DFT code (65 atoms): 81 s on one H100.", "r²SCAN+rVV10 single point of a clean slab, with the search for lower states, in the DFT code (64 atoms): 1,027 s on 16 vCPUs (AMD EPYC).", "r²SCAN+rVV10 states of a free atom in the DFT code (1 atoms): 37 s on 8 vCPUs (AMD EPYC).", "r²SCAN+rVV10 single points for the adatom's vibrations in the DFT code, 2 runs (65 atoms): 41 to 48 s each on one H100.", "PBEsol relaxation of a bulk metal in the DFT code (1 atoms): 7 s on 8 vCPUs (AMD EPYC).", "PBEsol relaxation of a clean slab, 2 runs (64 atoms): 21 to 217 s each on 16 vCPUs (AMD EPYC).", "PBEsol single point of a clean slab, with the search for lower states, in the DFT code (64 atoms): 193 s on 16 vCPUs (AMD EPYC).", "PBEsol states of a free atom in the DFT code (1 atoms): 10 s on 8 vCPUs (AMD EPYC).", "PBEsol points that settle a minimum, and its search for lower states, in the DFT code, 2 runs (65 atoms): 31 to 32 s each on one H100.", "PBEsol points that settle a saddle, and its search for lower states, in the DFT code (65 atoms): 37 s on one H100.", "RPBE relaxation of a bulk metal in the DFT code (1 atoms): 8 s on 8 vCPUs (AMD EPYC).", "RPBE relaxation of a clean slab, 2 runs (64 atoms): 15 to 217 s each on 16 vCPUs (AMD EPYC).", "RPBE single point of a clean slab, with the search for lower states, in the DFT code (64 atoms): 237 s on 16 vCPUs (AMD EPYC).", "RPBE states of a free atom in the DFT code (1 atoms): 10 s on 8 vCPUs (AMD EPYC).", "RPBE points that settle a minimum, and its search for lower states, in the DFT code, 2 runs (65 atoms): 30 to 47 s each on one H100.", "RPBE points that settle a saddle, and its search for lower states, in the DFT code (65 atoms): 42 s on one H100."]}